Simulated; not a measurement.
{"formula": "K2Ti2O5", "space_group": "C2/m", "property": "lattice thermal conductivity", "of": {"temperature_K": 300}, "method": {"name": "harmonic phonons by finite displacements in r²SCAN", "program": "Our DFT code for the forces and phonopy 4.13 for the interpolation, with our own scripts for the force constants and sums", "known_error": "In our tests of r²SCAN, 11 of 136 crystals with a measured structure had an imaginary mode, and in 7 crystals whose lowest mode was at 20i to 73i cm⁻¹, VASP's lay within 9 cm⁻¹ of it."}, "notes": ["Wavevectors q are in the reciprocal axes of the conventional cell.", "The remaining notes are on the crystal's structure and ground state.", "In a wide-gap oxide of Ti, V, Nb, Ta, Mo or W, the gap in r²SCAN is typically 0 to 15% below the measured edge of absorption, by our tests."], "caution": "Some of these results are doubtful; see the notes after them.", "values": {"conductivity_W_per_m_K": null}, "structure": {"cell": {"a": 11.369, "b": 3.782, "c": 6.619, "beta": 99.8}, "sites": [["K", "4i", 0.4042, 0, 0.6511], ["Ti", "4i", 0.1476, 0, 0.9066], ["O", "2a", 0, 0, 0], ["O", "4i", 0.1255, 0, 0.6443], ["O", "4i", 0.3226, 0, 0.014]], "relaxed_in": "r²SCAN", "starting_structure": "a calculated one from the Materials Project"}, "ground_state": {"method": "r²SCAN", "program": "our DFT code", "energy_above_hull_meV_per_atom": 0, "magnetic_order": "none"}, "notes_on_the_results": {"notes": ["No conductivity was calculated, since the Boltzmann equation needs every phonon to be real.", "There are imaginary modes at 3 of the 12 wavevectors that were calculated. The lowest calculated mode is 30i cm⁻¹ at q = (0, 1/3, 0). It has 78% of its kinetic energy on O and 12% on K. O moves furthest. So the crystal would distort at 0 K, unless zero-point motion prevents it. Heat can make such a structure stable, which harmonic phonons can't show."]}, "run_times": {"this_property": ["Our DFT code, r²SCAN single point, 100 runs: from 8 s (9 atoms, 72 k-points) to 34 s (27 atoms, 24 k-points) on 4 vCPUs (AMD EPYC), summing to 34 min.", "Our DFT code, r²SCAN single point, 51 runs (54 atoms, 12 k-points): 13 to 21 s each on 16 vCPUs (AMD EPYC), summing to 15 min.", "Our DFT code, r²SCAN DFPT permittivity and Born charges with their ground state (9 atoms, 72 k-points, further k-points of its own for the field's response): 12 s on 16 vCPUs (AMD EPYC).", "phonopy, phonon spectrum and thermal properties from given force constants (9 atoms): 5 s on 4 vCPUs (AMD EPYC).", "phonopy, phonon density of states from given force constants (9 atoms): 3 s on 4 vCPUs (AMD EPYC).", "Together these used 6.3 vCPU-hours."]}}